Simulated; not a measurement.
{"formula": "MgBe2Se3", "space_group": "Cc", "property": "band gap under pressure", "method": {"name": "r²SCAN, from cells of slightly less and more volume with the shape and atoms relaxed, at 0 K", "program": "dft", "known_error": "In our tests of r²SCAN on nine mostly stiff crystals without moments, the gap's dE/d ln V was on average 1.0 eV from the measured one and its dE/dP 7 meV per GPa, though a soft crystal's error per GPa can be many times that."}, "notes": ["The remaining notes are on the crystal's structure and ground state.", "The gap in r²SCAN is typically 20 to 30% too narrow, by our tests."], "values": {"gap_slope_with_pressure_meV_per_GPa": -30.8, "gap_slope_with_log_volume_eV": 2.07, "least_direct_gap_slope_with_log_volume_eV": 1.8, "hydrostatic_bulk_modulus_GPa": 67.0}, "structure": {"cell": {"a": 6.624, "b": 11.589, "c": 6.565, "beta": 108.44}, "sites": [["Mg", "4a", 0, 0.0877, 0], ["Be", "4a", 0.0024, 0.4167, 0.9946], ["Be", "4a", 0.4961, 0.2431, 0.9937], ["Se", "4a", 0.3549, 0.3986, 0.0964], ["Se", "4a", 0.3594, 0.2315, 0.6274], ["Se", "4a", 0.4054, 0.0803, 0.1305]], "relaxed_in": "r²SCAN", "starting_structure": "a calculated one from the Alexandria database"}, "ground_state": {"method": "r²SCAN", "program": "dft", "energy_above_hull_meV_per_atom": 51, "band_gap_eV": 3.18, "magnetic_order": "none"}, "notes_on_the_results": {"notes": ["With 2% less and more volume (steps of 0.02 in ln V), and the shape and atoms relaxed, the pressure changes by +1.39 and −1.29 GPa, which is a bulk modulus of 67.0 GPa. Each 1% of volume changes a by 0.34%, b by 0.30% and c by 0.37%, and the angles too.", "The r²SCAN gap changes by −43 meV when squeezed and by +40 meV when stretched, so dE/d ln V is 2.07 eV and dE/dP is −30.8 meV per GPa.", "The least direct gap changes by −37 meV when squeezed and by +35 meV when stretched, so its dE/d ln V is 1.80 eV and its dE/dP is −26.9 meV per GPa."]}, "run_times": {"this_property": ["r²SCAN relaxation in a fixed cell, 7 runs (12 atoms, 192 k-points): from 20 s (1 step) to 38 s (3 steps) on 16 vCPUs (AMD EPYC), summing to 3.2 min.", "r²SCAN single point with band energies, 3 runs (12 atoms, 36 k-points): from 20 s (bands at 44 k-points) to 24 s (bands at 58 k-points) on 4 vCPUs (AMD EPYC), summing to 67 s.", "Together these used 55 vCPU-minutes."]}}